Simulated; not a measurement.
{"formula": "CuFe2O4", "space_group": "Imma", "property": "relaxed structure and ground state", "method": {"name": "PBE+U (U = 3.5 eV on Fe)", "program": "dft", "in_general": "The crystal is relaxed with density functional theory in a plane-wave PAW code, using PBE+U, with spin. That is PBE, a GGA functional, with Dudarev's U of 2.4 eV on V, 2.8 eV on Cr, 3.9 eV on Mn, 3.5 eV on Fe, 3.32 eV on Co, 6.2 eV on Ni, 4.38 eV on Mo and 6.2 eV on W. DFT starts from a learned potential's guess (PET-MAD or PET-OMat) where that lies near the starting structure, and from the starting structure too where the guess goes far. A few collinear magnetic orders are tried wherever a moment survives, and the relaxation keeps the starting symmetry unless such an order, or an order of the orbitals, lowers it. All this is at 0 K, for perfectly ordered crystals, without zero-point energy, spin–orbit coupling or long-range dispersion forces. Each U acts on the metal's d orbitals, made orthogonal to its neighbours' orbitals. The values are those that Wang et al. use (2021, Sci. Rep. 11, 15496), but we refitted V's, Cr's and Fe's to measured enthalpies, since theirs act on other orbitals and are too strong on these. With a U the d electrons can settle in several states, so the DFT code searches for the lowest within the cell. Where its orbitals have less symmetry than the crystal, the atoms are free to follow.", "caveats": ["The reference energies of O₂, F₂, Cl₂ and each metal with a U, and most values of U, were fitted to measured formation enthalpies, which may have included this crystal's.", "CuFe₂O₄ is a mostly inverse spinel, cubic when quenched and tetragonal when cooled slowly, with Cu and Fe mixed on the octahedral sites. This is an ordered model of the wholly inverse one, in Imma."]}, "values": {"volume_Å3_per_atom": 10.96, "density_g_per_cm3": 5.18, "formation_energy_eV_per_atom": -1.383, "band_gap_eV": 0.49, "least_direct_gap_eV": 0.62, "magnetic_order": "ferrimagnetic", "net_spin_moment_μB_per_formula_unit": 1.0, "largest_atomic_spin_moment_μB": 3.84}, "structure": {"cell": {"a": 5.863, "b": 5.808, "c": 9.012}, "sites": [["Cu", "4a", 0, 0, 0], ["Fe", "4c", 0.25, 0.25, 0.25], ["Fe", "4e", 0, 0.25, 0.6092], ["O", "8h", 0, 0.0138, 0.2684], ["O", "8i", 0.2306, 0.25, 0.0146]], "relaxed_in": "PBE+U (U = 3.5 eV on Fe)", "starting_structure": "a guess, made by putting its elements into the structure of NiFe2O4 from the Materials Project", "before_relaxation": {"space_group": "Imma", "cell": {"a": 5.936, "b": 5.939, "c": 8.341}, "sites": [["Cu", "4a", 0, 0, 0], ["Fe", "4c", 0.25, 0.25, 0.25], ["Fe", "4e", 0, 0.25, 0.6225], ["O", "8h", 0, 0.0135, 0.2477], ["O", "8i", 0.2404, 0.25, 0.0084]]}}, "notes_on_the_results": {"notes": ["Relaxed CuFe₂O₄: space group Imma, 14 atoms in the primitive cell, 10.96 Å³ per atom, 5.18 g/cm³", "Neighbours: Cu has 6 O (4 at 1.99 and 2 at 2.42 Å) [CuO₆ octahedron, uneven bonds, angles 85 to 95°]. Fe1 has 6 O (4 at 2.01 and 2 at 2.12 Å) [FeO₆ octahedron, angles 86 to 94°]. Fe2 has 4 O (2 at 1.89 and 2 at 1.93 Å) [FeO₄ tetrahedron]. O1 has 3 Fe (1 at 1.89 and 2 at 2.01 Å) and 1 Cu at 2.42 Å. O2 has 2 Fe at 1.93 and 2.12 Å and 2 Cu at 1.99 Å. The shortest Cu–Cu distance is 2.90 Å, Fe–Fe 2.93 Å and Cu–Fe 3.06 Å.", "Formation energy: −1.383 eV per atom, from fcc Cu (space group Fm-3m), Fe's fitted energy and O₂'s fitted energy.", "Magnetism: ferrimagnetic, with a net moment of 1.00 μB per formula unit (μ₀M = 0.152 T). Spins are parallel out to 3.06 Å, and opposed in all of the Cu–Fe2 pairs at 3.42 Å and in all of the Fe1–Fe2 pairs at 3.49 Å. The moments within atomic spheres, whose radii are about 0.4 of each atom's shortest bond and so grow with it, are Cu 0.54, Fe1 3.84, Fe2 −3.59, O1 0.06, O2 0.11 μB.", "This is the lowest state found from 34 collinear starts. On the structure relaxed from parallel spins, rougher runs with fewer k-points give the states these energies in meV per Cu or Fe atom, by the share of pairs that are opposed: this order (none of Fe1–Fe1 at 2.96 Å, none of Fe2–Fe2 at 3.49 Å, all of Fe1–Fe2 at 3.52 Å and none of Fe2–Fe2 at 3.93 Å), −157; none of Fe1–Fe1 at 2.96 Å, all of Fe2–Fe2 at 3.49 Å, all of Fe1–Fe2 at 3.52 Å and none of Fe2–Fe2 at 3.93 Å, −100; none of Fe1–Fe1 at 2.96 Å, half of Fe2–Fe2 at 3.49 Å, half of Fe1–Fe2 at 3.52 Å and all of Fe2–Fe2 at 3.93 Å, −98; all of Fe1–Fe1 at 2.96 Å, none of Fe2–Fe2 at 3.49 Å, half of Fe1–Fe2 at 3.52 Å and all of Fe2–Fe2 at 3.93 Å, −95; parallel on Fe1 and Fe2 with Cu opposed, 0. With each relaxed and with the full k-points, this state lies 167 meV per Cu or Fe atom below the state whose large Fe spins are parallel. The list leaves out further states, from −132 up.", "Occupations of the d shells' natural orbitals, out of 1 for each spin, with U = 3.5 eV on Fe: Fe1, majority 1.00 × 3, 0.99, 0.98 and minority 0.31, 0.28, 0.11, 0.09 × 2; Fe2, majority 0.99 × 4, 0.98 and minority 0.23 × 3, 0.16, 0.15.", "Band gap (PBE+U): 0.49 eV, from the top of the valence bands at Γ in the majority spin to the bottom of the conduction bands at a point near k = (0.49, 0.33, 0.51) in the other. The least direct gap within one spin is 0.62 eV, at a point near k = (0.4, 0, 0). Here k is in the reciprocal axes of the conventional cell."]}, "run_times": {"this_calculation": ["The learned potential PET-OMat, first guess at the structure, which DFT may not use (14 atoms): 7 s on 4 vCPUs (AMD EPYC).", "PBE+U single point, 28 runs: from 5 s (14 atoms, 72 k-points, light settings) to 54 s (28 atoms, 36 k-points, spin-polarised, light settings) on 4 vCPUs, summing to 8.4 min.", "PBE+U single point, 11 runs (28 atoms, spin-polarised, light settings): from 8 s to 27 s (both of those: 64 k-points) on 16 vCPUs, summing to 2.6 min.", "PBE+U search for the lowest filling of the orbitals (14 atoms, 16 k-points, spin-polarised, light settings): 16 s on 4 vCPUs (Intel Xeon).", "PBE+U single point, 4 runs (14 atoms, spin-polarised): from 9 s (72 k-points, light settings) to 20 s (128 k-points, light settings) on 4 vCPUs, summing to 66 s.", "PBE+U relaxation, 2 runs (14 atoms, 5×5×5 k-mesh, spin-polarised): 11 s (7 steps) and 12 s (6 steps) on 16 vCPUs (Intel Xeon).", "PBE+U single point with band energies, 2 runs (14 atoms, 245 k-points, spin-polarised): 6 s (bands at 48 k-points) and 13 s (bands at 156 k-points) on 16 vCPUs.", "PBE+U single point with band energies (14 atoms, 245 k-points, bands at 15 k-points, spin-polarised): 18 s on 4 vCPUs (Intel Xeon).", "Together these used 94 vCPU-minutes."]}}